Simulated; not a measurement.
{"formula": "Cs2InTiI6", "space_group": "C2/m", "property": "relaxed structure and formation energy", "method": {"name": "r²SCAN+U+rVV10 (U = 1.4 eV on Ti)", "program": "our DFT code", "known_error": "On oxides and halides with a U in our tests, it missed measured formation enthalpies by 0.03 eV per atom and volumes by 2% on average. Its competing phases and elements may have used any of our builds. Put on one zero, their energies agreed within 0.13 meV per atom in nine of ten, but about one magnetic run in fifty ended in another state."}, "notes": ["A learned potential took the relaxation's first steps, and DFT finished it. No distortion of lower symmetry was looked for, except any that an order of spins or orbitals brings, so the crystal may be unstable against one.", "The values with spin–orbit coupling rest on a further run, with no atom moved and the spins started along c. All the others leave it out. In our tests on six compounds, our DFT code and VASP differed by 0.01 eV per atom on average in the coupling's effect on the formation energy.", "The hull is built from a list of measured and predicted phases of these elements, in the same method. Most of those were relaxed by a learned potential and then loosely by DFT, which in a few left the potential's cell as it was.", "The energies of the metals with a U, and of O₂, F₂ and Cl₂, each have a shift that is fitted to measured formation enthalpies.", "A label such as I1 counts that element's sites, in the structure's order.", "The crystal's structure is within 0.1 Å of space group I4/m.", "The formation energy is relative to bcc Cs, fcc In, Ti's fitted energy and solid I₂.", "Our list of phases has no other structure of this formula, so none was compared.", "Its gap is called direct or indirect in the zone of the magnetic cell, which is twice as large as the crystal's primitive cell and folds its bands.", "In our tests on five chlorides and bromides, the gap in r²SCAN with a U was up to 1.5 eV too narrow.", "r²SCAN+U+rVV10 can choose the wrong magnetic order, or give one to a crystal that really has none.", "A U can give moments to a compound with one d electron that really has none, as it does the metal SrVO₃, and VO₂, whose ions really pair.", "With a U, an order of the d orbitals can distort a crystal far more than it really does."], "caution": "Some of these results are doubtful; see the notes after them.", "structure": {"cell": {"a": 11.883, "b": 12.339, "c": 8.4, "beta": 134.82}, "sites": [["Cs", "4g", 0, 0.2501, 0], ["In", "2c", 0, 0, 0.5], ["Ti", "2d", 0, 0.5, 0.5], ["I", "4h", 0, 0.2671, 0.5], ["I", "4i", 0.219, 0, 0.4014], ["I", "4i", 0.3162, 0, 0.0356]], "relaxed_in": "r²SCAN+U+rVV10 (U = 1.4 eV on Ti)", "before_relaxation": {"source": "a calculated one from the Open Quantum Materials Database", "space_group": "Fm-3m", "cell": {"a": 12.271}, "sites": [["Cs", "8c", 0.25, 0.25, 0.25], ["In", "4a", 0, 0, 0], ["Ti", "4b", 0.5, 0.5, 0.5], ["I", "24e", 0.2693, 0, 0]]}}, "values": {"formation_energy_eV_per_atom": -1.192, "energy_above_hull_meV_per_atom": 38, "band_gap_eV": 1.1, "gap_is_direct": false, "least_direct_gap_eV": 1.12, "density_g_per_cm3": 4.52, "volume_Å3_per_atom": 43.68, "magnetic_order": "antiferromagnetic", "kind_of_order_is_decided_in_this_method": true, "net_moment_μB_per_formula_unit": 0.0, "formation_energy_with_spin_orbit_eV_per_atom": -1.177, "band_gap_with_spin_orbit_eV": 1.06, "dimensions_of_bonding": 3, "is_polar": false, "nearest_neighbours_Å": {"Ti–I": 2.82, "In–I": 3.24, "Cs–I": 3.91}, "neighbours": {"Cs": "12 I at 3.91 to 4.72 Å [distorted CsI₁₂ cuboctahedron]", "In": "6 I (4 at 3.24 and 2 at 3.30 Å) [InI₆ octahedron]", "Ti": "6 I (4 at 2.82 and 2 at 2.87 Å) [TiI₆ octahedron]", "I1": "1 Ti at 2.87 Å, 1 In at 3.30 Å (Ti–I–In 180°) and 4 Cs (2 at 4.21 and 2 at 4.22 Å)", "I2": "1 Ti at 2.82 Å, 1 In at 3.24 Å (Ti–I–In 158°) and 4 Cs (2 at 3.91 and 2 at 4.72 Å)", "I3": "1 Ti at 2.82 Å, 1 In at 3.24 Å (Ti–I–In 158°) and 4 Cs (2 at 3.91 and 2 at 4.71 Å)"}, "lowest_mixture_of_other_formulas": [{"formula": "CsInI3", "space_group": "P2_1/c", "share_of_atoms": 0.5, "formation_energy_eV_per_atom": -1.103, "structure_is_by_analogy": true}, {"formula": "CsTiI3", "space_group": "P6_3/mmc", "share_of_atoms": 0.5, "formation_energy_eV_per_atom": -1.357, "structure_is_from": "the Materials Project"}], "energy_above_that_mixture_meV_per_atom": 38}, "notes_on_the_results": {"notes": ["The crystal's relaxation began in space group Fm-3m with 10 atoms in the primitive cell, and didn't keep that symmetry.", "Through its 6 I, In shares corners with 6 Ti. Through its 6 I, Ti shares corners with 6 In. That count leaves out Cs.", "Occupations of the d shells' natural orbitals, out of 1 for each spin, with U = 1.4 eV on Ti: Ti, majority 0.99, 0.36, 0.30, 0.10, 0.09 and minority 0.26, 0.24, 0.08, 0.07, 0.05.", "The electrons with a U may settle in several states, and this is the lowest that a search found in this cell. The orbitals with a U have less symmetry than the starting structure, and the atoms were free to follow."]}, "run_times": {"relaxation_and_ground_state": ["The learned potential PET-MAD, first guess at the structure, which DFT may not use (10 atoms): 13 s on 4 vCPUs (AMD EPYC).", "Our DFT code, r²SCAN+U+rVV10 single point (10 atoms, 3×3×3 k-mesh, spin-polarised): 71 s on 4 vCPUs (Intel Xeon).", "Our DFT code, r²SCAN+U+rVV10 search for the lowest filling of the orbitals, 3 runs (spin-polarised, light settings): from 1.9 min (20 atoms, 4 k-points) to 11 min (10 atoms, 2×2×2 k-mesh) on 4 vCPUs (Intel Xeon), summing to 18 min.", "Our DFT code, r²SCAN+U+rVV10 single point, 6 runs (10 atoms, 3×3×3 k-mesh): from 17 s (light settings) to 51 s (spin-polarised) on 4 vCPUs (Intel Xeon), summing to 3.0 min.", "Our DFT code, r²SCAN+U+rVV10 single point, 11 runs (spin-polarised, light settings): from 13 s (10 atoms, 3×3×3 k-mesh) to 26 s (20 atoms, 12 k-points) on 16 vCPUs (Intel Xeon), summing to 3.3 min.", "Our DFT code, r²SCAN+U+rVV10 relaxation (10 atoms, 3×3×3 k-mesh, spin-polarised, 6 steps): 55 s on 4 vCPUs (Intel Xeon).", "Our DFT code, r²SCAN+U+rVV10 relaxation, 5 runs (spin-polarised): from 13 s (10 atoms, 3×3×3 k-mesh, 2 steps) to 1.7 min (20 atoms, 60 k-points, 2 steps) on 16 vCPUs, summing to 4.7 min.", "Our DFT code, r²SCAN+U+rVV10 single point with band energies, 3 runs (20 atoms, spin-polarised): from 62 s (12 k-points, bands at 9 k-points) to 3.2 min (60 k-points, bands at 94 k-points) on 16 vCPUs (Intel Xeon), summing to 5.9 min.", "Our DFT code, r²SCAN+U+rVV10+SOC single point with band energies (20 atoms, 12 k-points, bands at 9 k-points): 2.9 min on 16 vCPUs (Intel Xeon).", "Together these used 6.1 vCPU-hours."]}}